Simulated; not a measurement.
{"formula": "Pt9InSn2", "space_group": "P4/mmm", "property": "plasma frequency and Fermi velocity", "method": {"name": "r²SCAN", "program": "The DFT code and BoltzTraP2 26.3.1", "known_error": "In our tests on 28 metals, its plasma frequencies missed the measured ones by 13% in the median and were mostly too high, most of all in the magnets Fe and FeSn, at 1.7 and 2.6 times the measured."}, "notes": ["BoltzTraP2 interpolated the bands from 115 irreducible k-points. The sums over the Fermi surface are at 300 K, without spin–orbit coupling. The plasma frequency is Drude's, unscreened. All electrons are taken to have one mean free path λ, which isn't calculated. Correlations that make electrons heavier are left out."], "structure": {"cell": {"a": 4.021, "c": 12.059}, "sites": [["Pt", "1a", 0, 0, 0], ["Pt", "2e", 0, 0.5, 0.5], ["Pt", "2g", 0, 0, 0.3343], ["Pt", "4i", 0, 0.5, 0.167], ["In", "1c", 0.5, 0.5, 0], ["Sn", "2h", 0.5, 0.5, 0.3309]], "relaxed_in": "r²SCAN", "starting_structure": "a calculated one from the Alexandria database"}, "values": {"plasma_frequency_eV": 2.51, "rms_fermi_velocity_1e5_m_per_s": 3.07, "resistivity_times_mean_free_path_1e-16_ohm_m2": 26.0, "lowest_plasma_frequency_eV": 2.49, "highest_plasma_frequency_eV": 2.56, "resistivity_times_mean_free_path_along_best_axis_1e-16_ohm_m2": 25.9, "resistivity_times_mean_free_path_along_worst_axis_1e-16_ohm_m2": 26.2}, "ground_state": {"method": "r²SCAN", "program": "dft", "energy_above_hull_meV_per_atom": 0, "magnetic_order": "none"}, "notes_on_the_results": {"notes": ["The plasma frequency is 2.49 eV in the ab plane and 2.56 along c, with a root mean square of 2.51. On their own k-mesh, these sums have 0.42 states per eV and atom at the Fermi level.", "The resistivity times λ is 25.9 × 10⁻¹⁶ Ω m² in the ab plane and 26.2 along c, with a harmonic mean of 26.0."]}, "run_times": {"this_property": ["r²SCAN single point with band energies (12 atoms, 256 k-points, bands at 50 k-points): 22 s on 4 vCPUs (AMD EPYC).", "r²SCAN single point with band energies, 2 runs (12 atoms, 256 k-points): 12 s (bands at 115 k-points) and 32 s (bands at 320 k-points) on 16 vCPUs (AMD EPYC).", "BoltzTraP2, band interpolation and Boltzmann transport, 2 runs (12 atoms, 9 bands): 3 s (50 irreducible k-points) and 3 s (115 irreducible k-points) on 4 vCPUs (AMD EPYC).", "Together these used 14 vCPU-minutes."]}}